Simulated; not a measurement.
{"formula": "Sr3Al2Si2", "space_group": "Immm", "property": "orbital make-up of the electronic states", "method": {"name": "r²SCAN, with Löwdin's projections of the states", "program": "our DFT code", "known_error": "In our tests on 61 crystals, our DFT code and VASP agreed within 0.05 eV on a centre and 1 point on a share nine times in ten, but another choice of orbitals often changes a share by 10 to 60% of itself, and typically moves a centre by 0.1 eV, or by 0.3 for an early metal's d and 0.7 for a metal's p."}, "notes": ["Our DFT code projects the states on free atoms' orbitals, made orthogonal by Löwdin's method, and our own script averages over energy, so counts and shares are approximate.", "A shell's centre is the mean energy of the middle 80% of its filled states, over all its element's atoms, and its marks are the means around their 10% and 90% points. Its count includes its share of the bonds, so a formally empty shell has one too.", "Energies are from the Fermi level, and states are counted down to −17 eV. A shell may have gaps between its marks, so its centre is a mean and needn't be a level. Weight in a distant band can pull a mark far out, and the centre too.", "Densities of states are of both spins, and are converged to about 5%, except beside narrow peaks and in dips. Those at the Fermi level are averaged over about 0.1 eV, so beside a steep edge they take in its tail.", "The rest of the states lies in shells that aren't named, such as most elements' outer s, or in no orbital, as between the atoms. Most metals' empty p shells aren't projected on, so their neighbours' counts and shares take in part of that weight.", "The empty d shell of Sr is projected on for the shares, and not for the counts.", "The d shell of Sr is wide enough to take in part of the neighbours' states, so its weight at the Fermi level can be too high."], "values": {"filled_shells": {"Al 3p": {"electrons_per_atom": 2.6, "centre_eV": -2.62, "lower_mark_eV": -7.2, "upper_mark_eV": -0.6}, "Si 3p": {"electrons_per_atom": 3.8, "centre_eV": -2.07, "lower_mark_eV": -4.3, "upper_mark_eV": -0.9}}, "states_at_the_fermi_level_per_eV_per_atom": 0.27, "mean_states_per_eV_per_atom_in_ranges_from_the_fermi_level": {"−1.5 to 0 eV": 0.45, "−0.3 to 0 eV": 0.26, "0 to 0.3 eV": 0.26, "0 to 1.5 eV": 0.49}, "shares_at_the_fermi_level_percent": {"Sr 4d": 55, "Al 3p": 22, "Si 3p": 14, "the rest": 9}, "states_at_the_fermi_level_per_eV_per_atom_of_its_element": {"Sr 4d": 0.35, "Al 3p": 0.21, "Si 3p": 0.13}}, "structure": {"cell": {"a": 4.206, "b": 4.854, "c": 19.182}, "sites": [["Sr", "2a", 0, 0, 0], ["Sr", "4j", 0.5, 0, 0.1849], ["Al", "4i", 0, 0, 0.4332], ["Si", "4j", 0.5, 0, 0.3612]], "relaxed_in": "r²SCAN", "starting_structure": "a measured one from the Crystallography Open Database"}, "ground_state": {"method": "r²SCAN", "program": "our DFT code", "energy_above_hull_meV_per_atom": 0, "magnetic_order": "none"}, "notes_on_the_results": {"notes": ["Within 1.5 eV of the Fermi level the density of states, per eV and atom and averaged over about 0.1 eV, is highest (0.84) at the lower end of that range. Within 1.5 eV of the Fermi level it is lowest (0.22) at −0.30 eV."]}, "run_times": {"this_property": ["Our DFT code, r²SCAN single point with density of states, 2 runs (7 atoms, 9×9×9 k-mesh, 16×16×16 k-mesh for the density of states): 13 to 15 s each on 16 vCPUs (AMD EPYC).", "Of these, the runs added for the analysis of the shells used 3.5 vCPU-minutes.", "Of these, the runs added for the analysis of the Fermi level used 4.0 vCPU-minutes."]}}